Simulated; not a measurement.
{"formula": "LiSrHg2F8", "space_group": "P-1", "property": "band gap", "method": {"name": "HSE06, without phonons or spin–orbit coupling", "program": "dft", "known_error": "In our tests HSE06 and r²SCAN disagreed on which magnets are half-metals, as on Co₂MnSi and Co₂FeSi, and we have no test of one spin's gap against measurement."}, "notes": ["HSE06 exaggerates a metal's splitting of the spins, and can make a half-metal of one that really has no such gap, or no moments.", "The calculation keeps the crystal's symmetry, so it could miss a gap that needs orbitals or charges to order, or atoms to pair.", "The remaining notes are on the crystal's structure and ground state.", "Without a U, r²SCAN can turn an insulating oxide or halide with moments into a metal.", "r²SCAN can give a metal moments that are too large, or that the real one lacks, and can choose the wrong order."], "caution": "The crystal's structure or ground state is in some doubt; see the notes after the results.", "structure": {"cell": {"a": 4.038, "b": 5.443, "c": 7.823, "alpha": 90.41, "beta": 88.57, "gamma": 86.14}, "sites": [["Li", "1a", 0, 0, 0], ["Sr", "1b", 0, 0, 0.5], ["Hg", "2i", 0.4712, 0.5312, 0.7704], ["F", "2i", 0.0518, 0.8164, 0.7941], ["F", "2i", 0.0518, 0.6654, 0.2864], ["F", "2i", 0.4431, 0.2475, 0.9585], ["F", "2i", 0.4722, 0.2518, 0.4601]], "relaxed_in": "r²SCAN", "starting_structure": "a calculated one from the Alexandria database"}, "values": {"band_gap_eV": 0.0, "gap_of_one_spin_eV": 4.73, "sizes_of_the_largest_moments_within_atomic_spheres_μB": {"Hg": 0.16, "F": 0.14}}, "ground_state": {"method": "r²SCAN", "program": "dft", "energy_above_hull_meV_per_atom": 61, "band_gap_eV": 0.0, "band_gap_with_spin_orbit_eV": 0.0, "magnetic_order": "ferromagnetic", "kind_of_order_is_decided_in_this_method": false}, "notes_on_the_results": {"notes": ["It is a half-metal in HSE06: the majority spin has a gap of 4.73 eV, with the Fermi level about 0.9 eV above the gap's lower edge.", "In r²SCAN it is a half-metal too.", "The remaining notes are on the crystal's structure and ground state.", "The magnetic order is undecided, since the lowest states are too close to rank with confidence.", "The ground state's Fermi level lies about 0.2 eV below a gap of about 2.8 eV, with 1 hole between them for every 12 atoms."]}, "run_times": {"this_property": ["HSE06 single point with band energies (12 atoms, 84 k-points, bands at 17 k-points, spin-polarised): 73 s on 16 vCPUs (Intel Xeon)."]}}